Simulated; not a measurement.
{"formula": "K3SmGa3B12S12I", "space_group": "P6_322", "property": "the band gap in LAK, TASK, mTASK or HLE17, semilocal stand-ins for a hybrid", "method": {"name": "a meta-GGA made for gaps, starting from the crystal as relaxed in r²SCAN", "program": "VASP 6.6.1", "settings": {"functional": "TASK"}, "run_in": "TASK", "in_general": "Each meta-GGA is self-consistent on the ground state's structure and magnetic order, without spin–orbit coupling. Against measured gaps, our mean signed errors for s–p semiconductors and for insulators over 4.5 eV were: TASK +0.1 and −0.5 eV, mTASK +0.4 and +0.5, LAK −0.2 and −2.4, HLE17 −0.3 and −1.7, and r²SCAN −0.6 and −2.5. All were low for oxides with empty d shells, and TASK averaged −0.7 in oxides and fluorides. VASP gives the levels, and our own scripts find the band edges. Any check in GPAW calls Libxc through a wrapper of our own for LAK and HLE17, and makes some of its PAW files afresh.", "caveats": ["Our PAW files hold the 4f electrons of Sm in the core, as those of a trivalent ion, so its 4f moments and levels are left out unless a method treats that shell by name."]}, "structure": {"cell": {"a": 12.94, "c": 9.311}, "sites": [["K", "6g", 0.782, 0, 0], ["Sm", "2c", "1/3", "2/3", 0.25], ["Ga", "6g", 0.4601, 0, 0], ["B", "12i", 0.2047, 0.5365, 0.7842], ["B", "12i", 0.2527, 0.5889, 0.6064], ["S", "12i", 0.0671, 0.3936, 0.8212], ["S", "12i", 0.1589, 0.5072, 0.447], ["I", "2b", 0, 0, 0.25]], "relaxed_in": "r²SCAN", "starting_structure": "a measured one from the Crystallography Open Database"}, "values": {"band_gap_in_TASK_in_eV": 3.4, "excess_of_the_least_direct_gap_over_the_band_gap_in_TASK_in_eV": 0}, "notes_on_the_results": {"notes": ["Band gap in TASK, by VASP, on the structure that r²SCAN gave: 3.40 eV, direct, at Γ.", "Band gap in r²SCAN itself, by our DFT code in the ground state: 2.78 eV, direct, at Γ."]}, "run_times": {"this_calculation": ["VASP, TASK ground state and band-edge search (64 atoms, 12 k-points): 75 min on 16 vCPUs (AMD EPYC)."]}}